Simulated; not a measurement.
{"formula": "PuGeF7", "space_group": "P2_1", "property": "band gap", "method": {"name": "HSE06, without phonons or spin–orbit coupling", "program": "dft", "known_error": "We have no test on such magnets, and in our tests on four magnetic dioxides of actinides HSE06 missed the measured gap by 0.3 eV on average."}, "notes": ["Spin–orbit coupling, which is left out, splits a partly filled f shell, and may change this gap markedly.", "Coordinates of k are in the reciprocal axes of the conventional cell.", "The remaining notes are on the crystal's structure and ground state.", "A partly filled 5f shell has several states in r²SCAN, and a calculation can end in one that is up to 0.1 eV per atom above the lowest, with another gap and another ranking of the magnetic orders.", "r²SCAN puts the filled 5f levels of plutonium too high and the empty ones too low, so the real gap may be much wider than r²SCAN's, as it was by 1.5 to 2 eV in our tests of three dioxides.", "r²SCAN can choose the wrong magnetic order, or give one to a crystal that really has none."], "caution": "The crystal's structure or ground state is in some doubt; see the notes after the results.", "structure": {"cell": {"a": 6.013, "b": 5.418, "c": 8.117, "beta": 100.64}, "sites": [["Pu", "2a", 0.174, 0, 0.1843], ["Ge", "2a", 0.2986, 0.9863, 0.7158], ["F", "2a", 0.0565, 0.1795, 0.7146], ["F", "2a", 0.0894, 0.355, 0.0313], ["F", "2a", 0.1231, 0.7153, 0.7117], ["F", "2a", 0.2489, -0.0038, 0.492], ["F", "2a", 0.3562, 0.9688, 0.9427], ["F", "2a", 0.4624, 0.2891, 0.2904], ["F", "2a", 0.5149, 0.75, 0.2695]], "relaxed_in": "r²SCAN", "starting_structure": "a guess, made by putting other elements into another crystal's structure, and relaxing or resizing it with learned potentials"}, "values": {"band_gap_eV": 3.67, "gap_type": "direct", "valence_top_at": "zone-boundary point k = (0.5, 0, 0)", "conduction_bottom_at": "zone-boundary point k = (0.5, 0, 0)", "least_direct_gap_eV": 3.67, "band_gap_with_spin_orbit_eV": null}, "ground_state": {"method": "r²SCAN", "program": "dft", "energy_above_hull_meV_per_atom": 0, "band_gap_eV": 0.93, "band_gap_with_spin_orbit_eV": 0.84, "magnetic_order": "ferromagnetic", "kind_of_order_is_decided_in_this_method": false}, "notes_on_the_results": {"notes": ["Both edges belong to the majority spin.", "The valence bands are as high at a point near k = (0.33, 0, −0.33), to within 0.01 eV.", "The conduction bands are as low at Γ, to within 0.01 eV.", "HSE06 with spin–orbit coupling isn't set up here for magnets. The change that the coupling makes in r²SCAN would leave a gap of 3.58 eV, but what it does to this partly filled shell there needn't hold in HSE06.", "The remaining notes are on the crystal's structure and ground state.", "The ground state's moments on plutonium are the spins alone, without the orbital moments that spin–orbit coupling brings. The real moments on plutonium, and their order, may be quite different, or they may vanish.", "The magnetic order is undecided, since the lowest states are too close to rank with confidence."]}, "run_times": {"this_property": ["HSE06 single point with band energies, 2 runs (18 atoms, 36 k-points, bands at 8 k-points, spin-polarised): 10 to 13 min each on 16 vCPUs (Intel Xeon).", "PBEsol+U single point, 2 runs (18 atoms, 12 k-points, spin-polarised): 32 to 83 s each on 4 vCPUs (Intel Xeon).", "PBEsol+U search for the lowest filling of the orbitals (18 atoms, 12 k-points, spin-polarised, light settings): 2.3 min on 4 vCPUs (Intel Xeon).", "Together these used 6.4 vCPU-hours."]}}